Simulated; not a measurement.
{"formula": "Sc2CoGeSi", "space_group": "C2/m", "property": "Bader charges", "method": {"name": "r²SCAN, with Bader's analysis of the density", "program": "our DFT code", "known_error": "In our tests on over 100 crystals, our DFT code's and VASP's mean charges of an element differed by 0.01 e in the median, and by about 0.3 e at most, in perchlorates, where our DFT code's match a calculation with all the electrons."}, "notes": ["A Bader charge is not an oxidation state: in a salt it's usually smaller, and in an alloy it also counts how the atoms share the space.", "Our own script averages the atoms' charges, and gives any maximum of the density on a bond between two like atoms of a non-metal or metalloid to those atoms.", "Electrons between the atoms, as in an electride, count as an atom's unless the density has a maximum there.", "The remaining notes are on the crystal's structure and ground state.", "r²SCAN puts the magnetic metals Cr, Fe and Co too low in energy beside many of their compounds, so one that has been made can seem unstable, most of all where that element is among its competing phases.", "r²SCAN can give a metal moments that are too large, or that the real one lacks, and can choose the wrong order."], "caution": "The crystal's structure or ground state is in some doubt; see the notes after the results.", "structure": {"cell": {"a": 9.858, "b": 3.974, "c": 9.547, "beta": 118.65}, "sites": [["Sc", "4i", 0.0026, 0, 0.3333], ["Sc", "4i", 0.1829, 0, 0.1089], ["Co", "4i", 0.2703, 0, 0.622], ["Ge", "4i", 0.4813, 0, 0.1271], ["Si", "4i", 0.3541, 0, 0.4315]], "relaxed_in": "r²SCAN", "starting_structure": "a calculated one, made by putting other elements into a structure from the Materials Project or the Crystallography Open Database and relaxing it with the learned potential PET-OMat"}, "values": {"mean_charges_e": {"Sc": 1.53, "Co": -0.8, "Ge": -1.58, "Si": -0.67}, "mean_basin_volumes_Å3": {"Sc": 11.4, "Co": 15.7, "Ge": 26.1, "Si": 17.5}}, "ground_state": {"method": "r²SCAN", "program": "our DFT code", "energy_above_hull_meV_per_atom": 3, "magnetic_order": "antiferromagnetic", "kind_of_order_is_decided_in_this_method": false}, "notes_on_the_results": {"notes": ["The remaining notes are on the crystal's structure and ground state.", "The magnetic order is undecided, since the lowest states are too close to rank with confidence."]}, "run_times": {"this_property": ["Our DFT code, r²SCAN single point with Bader charges (20 atoms, 392 k-points, spin-polarised): 1.7 min on 16 vCPUs (AMD EPYC)."]}}